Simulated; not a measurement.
{"formula": "Np2AsN2", "space_group": "P-3m1", "property": "plasma frequency and Fermi velocity", "method": {"name": "r²SCAN", "program": "The DFT code and BoltzTraP2 26.3.1", "known_error": "In our tests on 28 metals, its plasma frequencies missed the measured ones by 13% in the median and were mostly too high, most of all in the magnets Fe and FeSn, at 1.7 and 2.6 times the measured."}, "notes": ["BoltzTraP2 interpolated the bands from 641 irreducible k-points. The sums over the Fermi surface are at 300 K, without spin–orbit coupling, averaged over magnetic domains. The plasma frequency is Drude's, unscreened. All electrons are taken to have one mean free path λ, which isn't calculated. Correlations that make electrons heavier are left out.", "In reality an actinide's 5f bands are much changed by spin–orbit coupling and by correlation, which are left out, so these figures are only a rough guide wherever those bands reach the Fermi level.", "These are the figures of the magnetic order that is given, and can change much with that order.", "The remaining notes are on the crystal's structure and ground state.", "A partly filled 5f shell has several states in r²SCAN, and a calculation can end in one that is up to 0.1 eV per atom above the lowest, with another gap and another ranking of the magnetic orders. In our tests, r²SCAN's volumes for metals with moments on uranium, plutonium or americium ran from 6% too small to 15% too large.", "The ground state's moments on neptunium are the spins alone, without the orbital moments that spin–orbit coupling brings. The real moments on neptunium, and their order, may be quite different, and in many such metals they vanish.", "DFT can miss strong correlation in the 5f bands of neptunium, so the real states at the Fermi level may be quite different.", "r²SCAN can give a metal moments that are too large, or that the real one lacks, and can choose the wrong order."], "caution": "The crystal's structure or ground state is in some doubt; see the notes after the results.", "values": {"plasma_frequency_eV": 1.72, "rms_fermi_velocity_1e5_m_per_s": 1.82, "resistivity_times_mean_free_path_1e-16_ohm_m2": 32.8, "lowest_plasma_frequency_eV": 1.43, "highest_plasma_frequency_eV": 1.85, "resistivity_times_mean_free_path_along_best_axis_1e-16_ohm_m2": 29.8, "resistivity_times_mean_free_path_along_worst_axis_1e-16_ohm_m2": 40.9, "spin_polarisation_of_current_percent": 100}, "structure": {"cell": {"a": 3.849, "c": 6.747}, "sites": [["Np", "2d", "1/3", "2/3", 0.2924], ["As", "1a", 0, 0, 0], ["N", "2d", "1/3", "2/3", 0.623]], "relaxed_in": "r²SCAN", "starting_structure": "a guess, made by putting other elements into another crystal's structure, and relaxing or resizing it with learned potentials"}, "ground_state": {"method": "r²SCAN", "program": "dft", "energy_above_hull_meV_per_atom": 0, "magnetic_order": "ferromagnetic"}, "notes_on_the_results": {"notes": ["The plasma frequency is 1.85 eV in the ab plane and 1.43 along c, with a root mean square of 1.72.", "The resistivity times λ is 29.8 × 10⁻¹⁶ Ω m² in the ab plane and 40.9 along c, with a harmonic mean of 32.8.", "The mean plasma frequency is 1.72 eV for the majority spin and 0.00 eV for the minority spin, which add in squares. In these sums the two spins have 0.59 and 0.00 states per eV and atom. With one relaxation time, the current's spin polarisation is 100%, in favour of the majority spin.", "The remaining notes are on the crystal's structure and ground state.", "A distortion to a lower symmetry strains the crystal by up to 0.6%, which is averaged out in the structure that is given."]}, "run_times": {"this_property": ["r²SCAN single point with band energies, 3 runs (5 atoms, 1,024 k-points, spin-polarised): from 58 s (bands at 320 k-points) to 1.8 min (bands at 641 k-points) on 16 vCPUs (Intel Xeon), summing to 3.8 min.", "BoltzTraP2, band interpolation and Boltzmann transport, 2 runs (5 atoms, 7 bands): 5 s (242 irreducible k-points) and 5 s (641 irreducible k-points) on 4 vCPUs (AMD EPYC).", "Together these used 62 vCPU-minutes."]}}